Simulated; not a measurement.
{"material": "amorphous Si₀.₉Dy₀.₁O₁.₉₅ on monolayer WS₂", "family": "amorphous insulators on monolayer channels", "design": {"channel": "WS2", "host": "Si", "guest": "Dy", "share": 0.1, "nitrogen": 0}, "what": "one periodic stack of amorphous Si₀.₉Dy₀.₁O₁.₉₅ and monolayer WS₂, with two interfaces", "formula": "Dy4W12H8O86S24Si38", "method": "A stack is periodic, with one perfect trigonal prismatic sheet of 12 formula units between the two faces of a film of the insulator. The film was melted and quenched alone by the learned potential PET-MAD, with every mass set to 25 u, and four hydrogens on each face, which extra anions balance (two H₂O in an oxide). Restraints kept it within 21 Å, the anions apart, and each hydrogen on an anion near its face. That potential, with D3's dispersion, laid the sheet on the film and set the stack's height. Then r²SCAN+rVV10 relaxed its atoms for up to about eight steps at Γ, and r²SCAN at one other k-point lined up the sheet and the film's middle by the potentials at their atoms. The insulator's edges are medians over 6 cells of the glass alone, which PET-MAD quenched and r²SCAN relaxed. They are from PBE0 with 1/ε∞ of exact exchange, in one snapshot of PET-MAD's zero-point and 300 K vibrations. The sheet is cut from the 2H crystal, as r²SCAN+rVV10 relaxes that. Its edges are the free sheet's in HSE06, each moved as spin–orbit coupling moves r²SCAN's. The code is our DFT code, but for the crystal, the spin–orbit shifts and the glass's ε∞, which are VASP's.", "check_against_measurements": {"summary": "This method failed its check, against 20 barriers for holes by photoemission on MoS₂ and WS₂ of one or more layers. A change of insulator was 1.31 eV off (root mean square), where 0.5 was allowed and predicting no change gives 1.28. The values were 1.0 eV off, and the worst, one each of TiO₂ and ZnO, 2.5 eV. Three changes of channel on silica were 0.95 eV off, against 0.57. Six conduction edges by internal photoemission were from 0.4 eV too low to 1.4 eV too high. These figures are from before hydrogen was tethered to the anions in the melt. The channel's gap, which the barrier for electrons subtracts, is unchecked, as are the density, the permittivity and the bonds.", "properties": {}}, "known_limit": "Where our DFT code holds a lanthanide's 4f shell in the core, it uses pslibrary's PAW files with an added f projector. That projector was set by agreement with VASP, so a repeat in VASP isn't wholly independent.", "caveats": ["The barriers rest on the dipoles of the film's faces, which the potential and the assumed amount of hydrogen set, and the standard errors leave that out. The potential feels no long-range field, and nothing keeps a film unpolarised. So a stack's barriers are for the film's middle, between faces whose own can differ by 2 eV. An insulator that is grown on a sheet may meet it quite differently, and its screening of the sheet's gap isn't included.", "A stack has a gap if r²SCAN gives it over 0.3 eV at its one k-point. The others are averaged in, and the mean is unsound if they are the majority.", "The learned potential treated Dy as Y. DFT has Dy with its 4f shell in the core, so the edges leave out any 4f levels.", "By our own rule, a cell is partly crystallised if its cations' strongest Bragg peak is over half a perfect crystal's. Glassy ones have 0.15 to 0.4 of it, and some lie between.", "The hybrid's gaps of these glasses can miss those of real films by about 2 eV either way. Silica's is 9.9 eV against a measured 8.9 (Afanas'ev and Stesmans, 2000).", "The quick quench leaves defects in some films, such as molecules of water, or silicon with under four anions."], "against_photoemission": "This very pair wasn't compared. In the check's SiO₂ on monolayer WS₂, the barrier for holes is 0.97 eV above one group's measured value. In the check's SiO₂ on multilayer WS₂, the insulator's conduction edge over the channel's valence edge is 0.59 eV above one group's measured value, and the barrier for holes is 0.85 eV above one group's measured value. This design may miss by another amount.", "this_stack": {"electron_barrier_ev": 2.715, "hole_barrier_ev": 4.063, "r2scan_gap_at_one_k_point_ev": 2.487}, "mean_of_all_stacks": {"electron_barrier_ev": 2.61, "hole_barrier_ev": 4.168, "percent_with_a_gap": 100.0}, "partly_crystallised": false, "strongest_bragg_peak_of_the_cations": 0.184, "closest_pair_across_without_hydrogen": {"atoms": "S–O", "angstrom": 3.03}, "hydrogens_on_no_anion": 0, "oxygens_with_two_or_more_hydrogens": 1, "silicons_with_under_four_anions": 0, "quench_ps": 14.1, "structure_from_learned_potential": {"lattice_angstrom": [[10.97, 0.0, 0.0], [-5.485, 9.5, 0.0], [0.0, 0.0, 27.594]], "sites_fractional": [["W", 0.1642, 0.6675, 0.0664], ["S", 0.8318, 0.3336, 0.0095], ["S", 0.8306, 0.3335, 0.1227], ["W", 0.3314, 0.0006, 0.0662], ["S", 0.9978, 0.6663, 0.0092], ["S", 0.9976, 0.6689, 0.1218], ["W", 0.1643, 0.1664, 0.0664], ["S", 0.8291, 0.8326, 0.0096], ["S", 0.8325, 0.834, 0.1225], ["W", 0.3306, 0.5001, 0.0673], ["S", 0.9977, 0.1669, 0.01], ["S", 0.9975, 0.1666, 0.1231], ["W", 0.4979, 0.8339, 0.067], ["S", 0.1646, 0.5002, 0.0106], ["S", 0.163, 0.5007, 0.1233], ["W", 0.4984, 0.3335, 0.0666], ["S", 0.1654, 0.0013, 0.0092], ["S", 0.1643, 0.9999, 0.1226], ["W", 0.6643, 0.6664, 0.0672], ["S", 0.3317, 0.3346, 0.0103], ["S", 0.3313, 0.3332, 0.1232], ["W", 0.8312, 0.0002, 0.0663], ["S", 0.4974, 0.6661, 0.0117], ["S", 0.4976, 0.6673, 0.1237], ["W", 0.6649, 0.1667, 0.0663], ["S", 0.3318, 0.8331, 0.0099], ["S", 0.3304, 0.8339, 0.1232], ["W", 0.8312, 0.5001, 0.0662], ["S", 0.4988, 0.1675, 0.0098], ["S", 0.4983, 0.1671, 0.123], ["W", 0.9984, 0.8344, 0.0655], ["S", 0.6642, 0.5007, 0.01], ["S", 0.6654, 0.5, 0.1233], ["W", 0.997, 0.3331, 0.0666], ["S", 0.6642, 0.9992, 0.0099], ["S", 0.6654, 0.0008, 0.1232], ["Si", 0.9746, 0.0233, 0.6962], ["O", 0.7323, 0.4378, 0.895], ["O", 0.8195, 0.536, 0.8065], ["Si", 0.7673, 0.5089, 0.4151], ["Si", 0.0553, 0.372, 0.8645], ["Si", 0.3892, 0.6283, 0.7285], ["Si", 0.7906, 0.8912, 0.3517], ["Si", 0.1767, 0.5636, 0.4853], ["O", 0.9787, 0.2277, 0.3366], ["Si", 0.8057, 0.4204, 0.8463], ["O", 0.5503, 0.4144, 0.7921], ["Si", 0.5963, 0.6677, 0.4156], ["O", 0.2458, 0.5599, 0.6991], ["O", 0.7341, 0.9994, 0.3421], ["Si", 0.8108, 0.1692, 0.3491], ["O", 0.7025, 0.2622, 0.8255], ["Si", 0.7069, 0.2701, 0.697], ["O", 0.5372, 0.9902, 0.6186], ["O", 0.7381, 0.4357, 0.2695], ["O", 0.5035, 0.2697, 0.3205], ["Si", 0.1079, 0.1882, 0.7963], ["O", 0.4484, 0.2402, 0.9006], ["O", 0.8448, 0.3211, 0.6637], ["O", 0.6006, 0.7924, 0.823], ["O", 0.815, 0.2099, 0.4982], ["O", 0.0579, 0.1227, 0.7428], ["O", 0.0066, 0.5944, 0.3041], ["O", 0.542, 0.7135, 0.6998], ["Si", 0.8987, 0.5636, 0.2595], ["O", 0.1566, 0.3834, 0.6257], ["Si", 0.0736, 0.2185, 0.6139], ["O", 0.3334, 0.9416, 0.5022], ["Si", 0.3403, 0.696, 0.3932], ["O", 0.1419, 0.9198, 0.5748], ["O", 0.9183, 0.6534, 0.4283], ["O", 0.1091, 0.1677, 0.4126], ["O", 0.5695, 0.2144, 0.6639], ["O", 0.8456, 0.9223, 0.2359], ["O", 0.8862, 0.7029, 0.249], ["O", 0.3831, 0.8467, 0.4201], ["Si", 0.9748, 0.6964, 0.4852], ["Si", 0.1738, 0.0115, 0.6258], ["O", 0.405, 0.494, 0.8476], ["O", 0.7181, 0.6363, 0.7371], ["Si", 0.6552, 0.7762, 0.877], ["O", 0.7587, 0.4449, 0.362], ["O", 0.7398, 0.8179, 0.4047], ["Si", 0.8807, 0.0746, 0.8605], ["O", 0.3876, 0.4977, 0.755], ["Dy", 0.1248, 0.9522, 0.4], ["Si", 0.7023, 0.4997, 0.7647], ["O", 0.851, 0.6572, 0.5212], ["O", 0.8005, 0.5114, 0.6196], ["Dy", 0.6873, 0.5825, 0.5774], ["Si", 0.4901, 0.7164, 0.5112], ["Si", 0.1634, 0.7292, 0.3136], ["O", 0.3977, 0.7557, 0.76], ["O", 0.9546, 0.2214, 0.8924], ["O", 0.085, 0.6397, 0.4943], ["Si", 0.4415, 0.2681, 0.5408], ["O", 0.957, 0.518, 0.2129], ["O", 0.2121, 0.1869, 0.3245], ["Dy", 0.5483, 0.8065, 0.6225], ["O", 0.3934, 0.3896, 0.3796], ["O", 0.7545, 0.3874, 0.4521], ["O", 0.8004, 0.0924, 0.8139], ["Si", 0.9015, 0.4485, 0.6228], ["O", 0.2236, 0.7745, 0.2581], ["Si", 0.2115, 0.9725, 0.5216], ["Si", 0.2012, 0.5436, 0.6419], ["O", 0.3199, 0.633, 0.5168], ["O", 0.506, 0.6908, 0.9087], ["O", 0.3369, 0.6616, 0.6156], ["O", 0.9628, 0.4476, 0.8571], ["Si", 0.3685, 0.2495, 0.3532], ["O", 0.2687, 0.142, 0.5176], ["O", 0.6915, 0.1536, 0.7379], ["O", 0.1997, 0.4807, 0.8945], ["Si", 0.4702, 0.8208, 0.8111], ["O", 0.319, 0.0277, 0.6447], ["O", 0.6484, 0.554, 0.4132], ["Si", 0.3603, 0.5944, 0.8767], ["Si", 0.7771, 0.7611, 0.2546], ["O", 0.8059, 0.2104, 0.4045], ["O", 0.9644, 0.9829, 0.3518], ["O", 0.2642, 0.6831, 0.3424], ["O", 0.0576, 0.951, 0.6697], ["O", 0.7445, 0.698, 0.8784], ["Dy", 0.3215, 0.3093, 0.4496], ["Si", 0.4564, 0.9461, 0.468], ["O", 0.5371, 0.8775, 0.4962], ["O", 0.582, 0.7216, 0.5564], ["O", 0.7127, 0.7242, 0.6404], ["O", 0.4729, 0.3985, 0.5744], ["O", 0.6323, 0.6577, 0.2258], ["O", 0.7421, 0.7695, 0.3116], ["O", 0.7702, 0.94, 0.8926], ["O", 0.2275, 0.5706, 0.4291], ["Si", 0.6797, 0.1255, 0.7957], ["Si", 0.4042, 0.4123, 0.7989], ["Si", 0.7337, 0.2294, 0.4528], ["O", 0.7256, 0.2231, 0.316], ["Si", 0.4797, 0.0963, 0.6234], ["Si", 0.7068, 0.738, 0.6979], ["O", 0.2774, 0.2484, 0.8012], ["O", 0.1538, 0.8466, 0.3444], ["O", 0.0137, 0.0668, 0.8365], ["O", 0.0859, 0.3983, 0.4994], ["Si", 0.6747, 0.3398, 0.3178], ["O", 0.5251, 0.6351, 0.4689], ["O", 0.5283, 0.9885, 0.8109], ["O", 0.5703, 0.1055, 0.4536], ["O", 0.4772, 0.6783, 0.3829], ["O", 0.3338, 0.1365, 0.3979], ["O", 0.4814, 0.163, 0.5699], ["O", 0.4992, 0.3289, 0.4879], ["O", 0.064, 0.5614, 0.6369], ["O", 0.0834, 0.8762, 0.4809], ["O", 0.3464, 0.7193, 0.8494], ["O", 0.7194, 0.4021, 0.7263], ["O", 0.9102, 0.3839, 0.5703], ["O", 0.1831, 0.1597, 0.6107], ["Si", 0.0725, 0.1604, 0.3557], ["O", 0.9603, 0.1232, 0.6559], ["O", 0.9897, 0.193, 0.5627], ["Si", 0.9486, 0.296, 0.5335], ["O", 0.0939, 0.3267, 0.8122], ["O", 0.8197, 0.8998, 0.7134], ["H", 0.3155, 0.8553, 0.254], ["H", 0.8756, 0.9405, 0.2026], ["H", 0.6127, 0.5631, 0.2203], ["H", 0.0578, 0.5739, 0.2093], ["H", 0.7138, 0.5999, 0.8851], ["H", 0.3894, 0.2419, 0.9262], ["H", 0.6332, 0.3651, 0.899], ["H", 0.3916, 0.2122, 0.8716]]}, "structure_after_r2scan": {"lattice_angstrom": [[10.97, 0.0, 0.0], [-5.485, 9.5, 0.0], [0.0, 0.0, 27.594]], "sites_fractional": [["W", 0.0432, 0.617, 0.0605], ["S", 0.7101, 0.2837, 0.0035], ["S", 0.7104, 0.2845, 0.1173], ["W", 0.2101, 0.9505, 0.0608], ["S", 0.8774, 0.618, 0.0035], ["S", 0.8764, 0.6172, 0.1173], ["W", 0.0438, 0.1173, 0.0604], ["S", 0.7115, 0.7847, 0.0042], ["S", 0.7104, 0.7842, 0.1174], ["W", 0.2099, 0.4502, 0.0602], ["S", 0.8766, 0.117, 0.0038], ["S", 0.8772, 0.1174, 0.1174], ["W", 0.3768, 0.784, 0.0607], ["S", 0.0429, 0.4504, 0.0033], ["S", 0.0439, 0.4498, 0.1169], ["W", 0.3771, 0.2841, 0.0604], ["S", 0.0439, 0.9506, 0.0036], ["S", 0.0436, 0.9509, 0.1176], ["W", 0.5437, 0.6174, 0.0605], ["S", 0.2102, 0.2836, 0.0034], ["S", 0.2105, 0.2841, 0.1172], ["W", 0.7102, 0.9509, 0.0606], ["S", 0.3764, 0.6174, 0.0042], ["S", 0.3764, 0.6167, 0.1174], ["W", 0.5436, 0.1174, 0.0605], ["S", 0.2102, 0.7839, 0.0038], ["S", 0.2097, 0.7833, 0.1176], ["W", 0.7105, 0.451, 0.0602], ["S", 0.3764, 0.1168, 0.0038], ["S", 0.3772, 0.1177, 0.1174], ["W", 0.8774, 0.7842, 0.0606], ["S", 0.5438, 0.4512, 0.0033], ["S", 0.544, 0.4507, 0.1172], ["W", 0.8767, 0.2838, 0.0604], ["S", 0.5434, 0.9505, 0.0036], ["S", 0.5434, 0.9509, 0.1175], ["Si", 0.0108, 0.0401, 0.6981], ["O", 0.7722, 0.4571, 0.8948], ["O", 0.8597, 0.5516, 0.806], ["Si", 0.7957, 0.5216, 0.4178], ["Si", 0.0935, 0.3879, 0.866], ["Si", 0.4258, 0.6437, 0.7302], ["Si", 0.8164, 0.904, 0.3554], ["Si", 0.2053, 0.5753, 0.4872], ["O", 0.0076, 0.2404, 0.3385], ["Si", 0.8451, 0.4371, 0.8464], ["O", 0.5891, 0.4324, 0.7942], ["Si", 0.6224, 0.6788, 0.4173], ["O", 0.2825, 0.5744, 0.7005], ["O", 0.7618, 0.0139, 0.346], ["Si", 0.8406, 0.1841, 0.3516], ["O", 0.7391, 0.2784, 0.8261], ["Si", 0.7433, 0.2855, 0.6981], ["O", 0.5707, 0.0035, 0.6179], ["O", 0.7661, 0.4512, 0.2723], ["O", 0.5329, 0.2827, 0.3239], ["Si", 0.1467, 0.2049, 0.7978], ["O", 0.5015, 0.2375, 0.893], ["O", 0.8839, 0.3393, 0.6658], ["O", 0.6373, 0.8063, 0.8242], ["O", 0.8439, 0.2226, 0.5009], ["O", 0.0942, 0.1394, 0.7442], ["O", 0.0329, 0.6094, 0.3065], ["O", 0.5781, 0.729, 0.7009], ["Si", 0.9253, 0.5826, 0.262], ["O", 0.1915, 0.3996, 0.6263], ["Si", 0.1075, 0.2342, 0.6154], ["O", 0.3638, 0.9526, 0.5037], ["Si", 0.3679, 0.7081, 0.3946], ["O", 0.1761, 0.9342, 0.5768], ["O", 0.9468, 0.6665, 0.4306], ["O", 0.1379, 0.1824, 0.415], ["O", 0.6091, 0.229, 0.6633], ["O", 0.8399, 0.9184, 0.2361], ["O", 0.9094, 0.7206, 0.2542], ["O", 0.4125, 0.8588, 0.4217], ["Si", 0.0042, 0.709, 0.4872], ["Si", 0.2094, 0.0284, 0.6273], ["O", 0.4401, 0.5075, 0.8498], ["O", 0.7551, 0.6524, 0.738], ["Si", 0.693, 0.7907, 0.8783], ["O", 0.7876, 0.4568, 0.365], ["O", 0.7653, 0.8313, 0.4086], ["Si", 0.9187, 0.0903, 0.8615], ["O", 0.4258, 0.5148, 0.7572], ["Dy", 0.1542, 0.9681, 0.4033], ["Si", 0.7389, 0.5154, 0.7657], ["O", 0.8805, 0.6695, 0.5234], ["O", 0.8361, 0.5278, 0.6218], ["Dy", 0.7183, 0.5941, 0.5797], ["Si", 0.517, 0.7253, 0.5131], ["Si", 0.1899, 0.7432, 0.3163], ["O", 0.4349, 0.7712, 0.7618], ["O", 0.9924, 0.2368, 0.8934], ["O", 0.1133, 0.651, 0.4962], ["Si", 0.473, 0.2811, 0.5417], ["O", 0.9828, 0.5445, 0.2136], ["O", 0.24, 0.1959, 0.3278], ["Dy", 0.5853, 0.822, 0.6237], ["O", 0.4209, 0.4024, 0.3818], ["O", 0.7827, 0.4005, 0.4553], ["O", 0.8393, 0.1093, 0.8147], ["Si", 0.9381, 0.466, 0.6249], ["O", 0.25, 0.7925, 0.2612], ["Si", 0.2434, 0.9852, 0.5233], ["Si", 0.2375, 0.5598, 0.6436], ["O", 0.3471, 0.6444, 0.5194], ["O", 0.545, 0.7054, 0.9105], ["O", 0.3739, 0.6779, 0.6173], ["O", 0.0014, 0.4633, 0.8573], ["Si", 0.3972, 0.2615, 0.3563], ["O", 0.3011, 0.1545, 0.5188], ["O", 0.7275, 0.1687, 0.7389], ["O", 0.2361, 0.4969, 0.8965], ["Si", 0.5077, 0.8359, 0.813], ["O", 0.3563, 0.0474, 0.6454], ["O", 0.6773, 0.5674, 0.4153], ["Si", 0.3976, 0.6094, 0.8792], ["Si", 0.7885, 0.7639, 0.2584], ["O", 0.8382, 0.2282, 0.4068], ["O", 0.9905, 0.9946, 0.3553], ["O", 0.2897, 0.6942, 0.3443], ["O", 0.0944, 0.9684, 0.6714], ["O", 0.7821, 0.7125, 0.8779], ["Dy", 0.3494, 0.3272, 0.452], ["Si", 0.4869, 0.9573, 0.4696], ["O", 0.5662, 0.8867, 0.4977], ["O", 0.6105, 0.7297, 0.5578], ["O", 0.7492, 0.74, 0.6415], ["O", 0.5048, 0.4094, 0.5766], ["O", 0.6428, 0.6456, 0.2338], ["O", 0.7633, 0.7811, 0.3159], ["O", 0.8079, 0.9551, 0.8931], ["O", 0.2571, 0.583, 0.4312], ["Si", 0.7177, 0.1413, 0.7969], ["Si", 0.4418, 0.428, 0.8011], ["Si", 0.7637, 0.2431, 0.4553], ["O", 0.7559, 0.2376, 0.3181], ["Si", 0.5158, 0.1117, 0.6233], ["Si", 0.7431, 0.754, 0.6991], ["O", 0.3157, 0.264, 0.8014], ["O", 0.1826, 0.8595, 0.3487], ["O", 0.052, 0.0828, 0.8376], ["O", 0.1152, 0.4097, 0.501], ["Si", 0.7044, 0.3539, 0.3203], ["O", 0.5466, 0.6417, 0.4701], ["O", 0.5663, 0.0043, 0.8124], ["O", 0.6009, 0.117, 0.4555], ["O", 0.5047, 0.6903, 0.3841], ["O", 0.3633, 0.1514, 0.4017], ["O", 0.5161, 0.1768, 0.5696], ["O", 0.5286, 0.3447, 0.4889], ["O", 0.1012, 0.579, 0.6383], ["O", 0.1134, 0.8885, 0.4833], ["O", 0.3851, 0.7352, 0.8516], ["O", 0.7503, 0.4159, 0.7266], ["O", 0.9441, 0.3997, 0.5723], ["O", 0.2169, 0.1752, 0.6114], ["Si", 0.1, 0.1723, 0.3581], ["O", 0.9962, 0.1399, 0.6577], ["O", 0.0199, 0.2061, 0.5648], ["Si", 0.9788, 0.3091, 0.5356], ["O", 0.1337, 0.3436, 0.8137], ["O", 0.8556, 0.916, 0.7145], ["H", 0.3437, 0.8699, 0.2569], ["H", 0.8513, 0.9325, 0.2016], ["H", 0.6238, 0.5499, 0.2339], ["H", 0.0825, 0.604, 0.2083], ["H", 0.7551, 0.6159, 0.886], ["H", 0.4152, 0.214, 0.9096], ["H", 0.676, 0.3792, 0.8999], ["H", 0.4739, 0.193, 0.8617]]}, "definitions": "The barrier for holes is the channel's valence edge less the insulator's, and that for electrons is the insulator's conduction edge less the channel's. By our own rule, the glass's valence edge passes over one filled level for every 20 anions, which in oxides usually puts it 0.2 to 0.7 eV under the highest, and with nitrogen can put it further. Its conduction edge passes over up to as many empty levels that are spread over fewer than ten atoms.", "run_times": ["r²SCAN and HSE06 on the channel in our DFT code, 2 runs (3 to 12 atoms): 22 to 28 s each on 16 vCPUs (AMD EPYC, Intel Xeon).", "melt, quench and vibrations of the glass with PET-MAD, 6 runs (115 atoms): 2,038 to 2,723 s each on 4 vCPUs (AMD EPYC).", "r²SCAN relaxation of the glass in our DFT code, 6 runs (115 atoms): 139 to 423 s each on 16 vCPUs (AMD EPYC, Intel Xeon).", "levels of the glass in our DFT code, once with HSE06 and twice with dielectric-dependent PBE0, 6 runs (115 atoms): 228 to 382 s each on 16 vCPUs (AMD EPYC, Intel Xeon).", "melt and quench of the film with PET-MAD, 16 runs (136 atoms): 993 to 2,637 s each on 4 vCPUs (AMD EPYC, Intel Xeon).", "relaxation of the sheet on the film with PET-MAD and D3, 16 runs (172 atoms): 380 to 764 s each on 4 vCPUs (AMD EPYC, Intel Xeon).", "r²SCAN+rVV10 relaxation of the stack in our DFT code, 16 runs (172 atoms): 60 to 128 s each on 16 vCPUs (AMD EPYC, Intel Xeon)."]}